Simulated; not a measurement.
{"formula": "Ba2BiSbO6", "space_group": "C2/m", "property": "spin–orbit splittings at the band edges", "method": {"name": "r²SCAN with spin–orbit coupling", "program": "dft", "known_error": "In our tests on 11 semiconductors with no atom heavier than tellurium, r²SCAN's split-off energies were typically 5% under the measured ones (in Carrier and Wei, arXiv:cond-mat/0403409), while its gaps are usually too narrow, and its spin splittings have had only one test against measurement (Sakano et al., arXiv:1205.3005)."}, "notes": ["The bands, and so the gap, were made self-consistent with spin–orbit coupling, with no atom moved.", "The crystal has an inversion, which with time reversal keeps every level twofold, so no band's spins are split.", "Coordinates of k are in the reciprocal axes of the conventional cell.", "The remaining notes are on the crystal's structure and ground state.", "With spin–orbit coupling a gap in r²SCAN is usually too narrow, so it needn't be nearer the real one than the gap without."], "values": {"r²SCAN_gap_without_the_coupling_eV": 2.28, "r²SCAN_gap_with_the_coupling_eV": 2.02, "valence_top_at": "zone-boundary point k = (0.5, 0.5, −0.5)", "conduction_bottom_at": "zone-boundary point k = (0, 0, 0.5)", "valence_spin_splitting_meV": 0, "valence_spin_splitting_coefficient_α_eV_Å": 0, "conduction_spin_splitting_meV": 0, "conduction_spin_splitting_coefficient_α_eV_Å": 0}, "structure": {"cell": {"a": 10.466, "b": 6.041, "c": 6.094, "beta": 125.32}, "sites": [["Ba", "4i", 0.2489, 0, 0.7459], ["Bi", "2a", 0, 0, 0], ["Sb", "2d", 0, 0.5, 0.5], ["O", "4i", 0.2692, 0, 0.2142], ["O", "8j", 0.0293, 0.2667, 0.2998]], "relaxed_in": "r²SCAN", "starting_structure": "a measured one from the Crystallography Open Database"}, "ground_state": {"method": "r²SCAN", "program": "dft", "energy_above_hull_meV_per_atom": 0, "magnetic_order": "none"}, "notes_on_the_results": {"notes": ["Without the coupling, neither edge is a threefold level that lies clear of the other bands, so no split-off energy is given.", "The remaining notes are on the crystal's structure and ground state.", "Without spin–orbit coupling, a wide gap in r²SCAN of an oxide of Bi is typically within about 10% of the measured edge of absorption."]}, "run_times": {"this_property": ["r²SCAN+SOC single point with band energies (10 atoms, 4×4×4 k-mesh, with a search for the band edges): 76 s on 16 vCPUs (AMD EPYC)."]}}